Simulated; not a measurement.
{"material": "Mo(110) on O-ended PdCoO₂(0001) (delafossite structure)", "family": "metal films on ceramics with which they would react", "design": {"metal": "Mo(110)", "substrate": "PdCoO2(0001):O"}, "interface": "Mo(110) on O-ended PdCoO₂(0001) (delafossite structure)", "metal_structure": "bcc", "model": "A clean film on a clean face, at 0 K. It is strained to a common cell with at least six of its atoms to a layer, and never to a smaller one or a multiple of that, even where the two lattices match, so it usually meets the face at many different sites. The work of adhesion is the work to part them, or twice the metal's surface energy if that is less. The contact angle follows from it by the Young–Dupré equation.", "method": "r²SCAN+rVV10 with PAW at 450 eV, in the DFT code. The learned potential PET-MAD searched for the face's reconstruction and the film's placing, and DFT relaxed the lowest that it found, with the ceramic's lower half held and the film's outer layers rigid. There is no dipole correction. Each material's crystal and surface energy, and an insulator's band edges, were calculated once beforehand, and aren't among this design's timed runs.", "check_against_measurements": {"summary": "This method failed its check. On 45 pairs that would react, changes in the work of adhesion were 1.3 J/m² from those of liquid drops, mostly read at second hand, where 0.45 was allowed and predicting none gives 0.94. Under half of the large changes had the right sign. The drops' works were divided by 0.78, for temperature. A real drop lies on the products of its reaction, while this film lies on the unreacted crystal. The angle was not scored, and the height and any barrier are unchecked.", "properties": {}}, "warnings": ["This face's ending names its highest atoms, or an ionic crystal's highest cation, which needn't make up its whole outer plane."], "caution": "Some of these results are doubtful; see the notes after them.", "work_of_adhesion_J_per_m2": 4.33, "work_to_part_J_per_m2": 4.33, "work_to_part_before_sides_relax_J_per_m2": 5.29, "work_to_part_by_PET_MAD_J_per_m2": 3.53, "given_back_as_sides_relax_J_per_m2": {"film": 0.11, "ceramic": 0.85}, "contact_angle_degrees": 74, "metal_surface_energy_J_per_m2": 3.37, "ceramic_surface_energy_mean_of_both_faces_J_per_m2": 2.5, "first_layer_above_highest_ceramic_atom_angstrom": 1.67, "first_layer_to_nearest_ceramic_atom": {"Mo–Pd": {"least_angstrom": 5.75, "mean_angstrom": 5.98, "film_atoms": 10, "film_atoms_near_the_least": 8, "near_means_within_angstrom": 0.35}, "Mo–O": {"least_angstrom": 2.08, "mean_angstrom": 2.15, "film_atoms": 10, "film_atoms_near_the_least": 10, "near_means_within_angstrom": 0.35}, "Mo–Co": {"least_angstrom": 2.83, "mean_angstrom": 3.12, "film_atoms": 10, "film_atoms_near_the_least": 6, "near_means_within_angstrom": 0.35}}, "in_the_top_angstrom_of_a_cell_of_the_bare_face": "1 O and 1 Co", "area_angstrom2": 68.6, "film_principal_strains": [0.0375, -0.0542], "angle_as_laid_between_film_shortest_in_plane_bond_and_face_shortest_repeat_degrees": 15.3, "k_mesh": [4, 3, 1], "crystals": ["PdCoO₂ is indexed in R-3m, with a = 2.814 Å, c = 17.721 Å, as DFT relaxed it. It started from the Materials Project's entry mp-18919, which PET-MAD relaxed first."], "structure_relaxed_by_PET_MAD": {"cell_angstrom": [[-1.407, 7.31, 0.0], [-8.441, -4.873, 0.0], [0.0, 0.0, 29.504]], "elements": ["Pd", "Pd", "Pd", "Pd", "Pd", "Pd", "Pd", "Pd", "Pd", "Pd", "O", "O", "O", "O", "O", "O", "O", "O", "O", "O", "Co", "Co", "Co", "Co", "Co", "Co", "Co", "Co", "Co", "Co", "O", "O", "O", "O", "O", "O", "O", "O", "O", "O", "Pd", "Pd", "Pd", "Pd", "Pd", "Pd", "Pd", "Pd", "Pd", "Pd", "O", "O", "O", "O", "O", "O", "O", "O", "O", "O", "Co", "Co", "Co", "Co", "Co", "Co", "Co", "Co", "Co", "Co", "O", "O", "O", "O", "O", "O", "O", "O", "O", "O", "Mo", "Mo", "Mo", "Mo", "Mo", "Mo", "Mo", "Mo", "Mo", "Mo", "Mo", "Mo", "Mo", "Mo", "Mo", "Mo", "Mo", "Mo", "Mo", "Mo", "Mo", "Mo", "Mo", "Mo", "Mo", "Mo", "Mo", "Mo", "Mo", "Mo", "Mo", "Mo", "Mo", "Mo", "Mo", "Mo", "Mo", "Mo", "Mo", "Mo"], "positions_angstrom": [[-5.625, -1.62, 5.5], [-7.032, 0.816, 5.5], [-2.811, -1.62, 5.5], [-4.218, 0.816, 5.5], [-5.625, 3.253, 5.5], [-1.404, 0.816, 5.5], [-2.811, 3.253, 5.5], [-7.032, -4.057, 5.5], [-8.438, -1.62, 5.5], [-1.404, 5.69, 5.5], [-5.627, -1.624, 7.548], [-7.034, 0.813, 7.548], [-2.813, -1.624, 7.548], [-4.22, 0.813, 7.548], [-5.627, 3.249, 7.548], [-1.406, 0.813, 7.548], [-2.813, 3.249, 7.548], [-7.034, -4.061, 7.548], [-8.44, -1.624, 7.548], [-1.406, 5.686, 7.548], [-7.034, -2.436, 8.507], [-8.441, 0.0, 8.507], [-4.22, -2.436, 8.507], [-5.627, 0.0, 8.507], [-7.034, 2.437, 8.507], [-2.813, 0.0, 8.507], [-4.22, 2.437, 8.507], [-8.441, -4.873, 8.507], [-1.406, 2.437, 8.507], [-2.813, 4.874, 8.507], [-7.034, -0.812, 9.472], [-8.441, 1.624, 9.472], [-4.22, -0.812, 9.472], [-5.627, 1.624, 9.472], [-5.627, -3.249, 9.472], [-2.814, 1.624, 9.472], [-4.221, 4.061, 9.472], [-8.441, -3.249, 9.472], [-1.407, 4.061, 9.472], [-1.407, -0.812, 9.472], [-7.032, -0.806, 11.467], [-8.434, 1.63, 11.469], [-4.23, -0.821, 11.467], [-5.626, 1.619, 11.479], [-5.622, -3.254, 11.471], [-2.818, 1.606, 11.457], [-4.222, 4.049, 11.453], [-8.44, -3.253, 11.461], [-1.404, 4.064, 11.45], [-1.41, -0.817, 11.457], [-7.03, -0.797, 13.488], [-8.422, 1.638, 13.496], [-4.243, -0.829, 13.487], [-5.621, 1.61, 13.525], [-5.611, -3.263, 13.504], [-2.82, 1.583, 13.463], [-4.224, 4.037, 13.45], [-8.436, -3.26, 13.474], [-1.402, 4.072, 13.443], [-1.414, -0.815, 13.462], [-5.647, -1.643, 14.441], [-7.038, 0.813, 14.459], [-2.808, -1.652, 14.394], [-4.21, 0.784, 14.44], [-5.597, 3.243, 14.449], [-1.401, 0.812, 14.415], [-2.804, 3.229, 14.38], [-7.027, -4.061, 14.427], [-8.45, -1.618, 14.409], [-1.416, 5.686, 14.411], [-7.073, -2.431, 15.507], [-8.488, 0.02, 15.429], [-4.225, -2.358, 15.517], [-5.694, -0.061, 15.658], [-6.96, 2.516, 15.688], [-2.802, -0.101, 15.523], [-4.147, 2.396, 15.437], [-8.477, -4.882, 15.545], [-1.392, 2.446, 15.412], [-2.835, 4.836, 15.408], [-7.752, 8.504, 17.389], [-5.124, 9.369, 17.409], [-2.448, 9.949, 17.405], [-8.106, 5.836, 17.349], [-5.401, 6.522, 17.209], [-2.822, 7.299, 17.312], [-8.661, 3.172, 17.218], [-5.951, 3.873, 17.322], [-4.579, 11.946, 17.408], [-10.345, 7.661, 17.399], [-8.88, 9.484, 19.511], [-6.199, 10.234, 19.532], [-3.515, 10.95, 19.566], [-9.275, 6.791, 19.531], [-6.596, 7.541, 19.515], [-3.94, 8.266, 19.543], [-9.694, 4.112, 19.518], [-7.032, 4.855, 19.48], [-4.374, 5.606, 19.515], [-1.689, 6.327, 19.533], [-7.738, 8.509, 21.781], [-5.065, 9.24, 21.781], [-2.392, 9.971, 21.781], [-8.16, 5.828, 21.781], [-5.487, 6.56, 21.781], [-2.814, 7.29, 21.781], [-8.582, 3.148, 21.781], [-5.909, 3.879, 21.781], [-4.643, 11.92, 21.781], [-10.411, 7.778, 21.781], [-8.863, 9.484, 24.004], [-6.19, 10.215, 24.004], [-3.517, 10.946, 24.004], [-9.285, 6.803, 24.004], [-6.612, 7.534, 24.004], [-3.939, 8.265, 24.004], [-9.707, 4.123, 24.004], [-7.034, 4.854, 24.004], [-4.361, 5.585, 24.004], [-1.688, 6.316, 24.004]]}, "structure_relaxed_by_DFT": {"cell_angstrom": [[-1.407, 7.31, 0.0], [-8.441, -4.873, 0.0], [0.0, 0.0, 29.504]], "elements": ["Pd", "Pd", "Pd", "Pd", "Pd", "Pd", "Pd", "Pd", "Pd", "Pd", "O", "O", "O", "O", "O", "O", "O", "O", "O", "O", "Co", "Co", "Co", "Co", "Co", "Co", "Co", "Co", "Co", "Co", "O", "O", "O", "O", "O", "O", "O", "O", "O", "O", "Pd", "Pd", "Pd", "Pd", "Pd", "Pd", "Pd", "Pd", "Pd", "Pd", "O", "O", "O", "O", "O", "O", "O", "O", "O", "O", "Co", "Co", "Co", "Co", "Co", "Co", "Co", "Co", "Co", "Co", "O", "O", "O", "O", "O", "O", "O", "O", "O", "O", "Mo", "Mo", "Mo", "Mo", "Mo", "Mo", "Mo", "Mo", "Mo", "Mo", "Mo", "Mo", "Mo", "Mo", "Mo", "Mo", "Mo", "Mo", "Mo", "Mo", "Mo", "Mo", "Mo", "Mo", "Mo", "Mo", "Mo", "Mo", "Mo", "Mo", "Mo", "Mo", "Mo", "Mo", "Mo", "Mo", "Mo", "Mo", "Mo", "Mo"], "positions_angstrom": [[-5.625, -1.62, 5.5], [-7.032, 0.816, 5.5], [-2.811, -1.62, 5.5], [-4.218, 0.816, 5.5], [-5.625, 3.253, 5.5], [-1.404, 0.816, 5.5], [-2.811, 3.253, 5.5], [-7.032, -4.057, 5.5], [-8.438, -1.62, 5.5], [-1.404, 5.69, 5.5], [-5.627, -1.624, 7.548], [-7.034, 0.813, 7.548], [-2.813, -1.624, 7.548], [-4.22, 0.813, 7.548], [-5.627, 3.249, 7.548], [-1.406, 0.813, 7.548], [-2.813, 3.249, 7.548], [-7.034, -4.061, 7.548], [-8.44, -1.624, 7.548], [-1.406, 5.686, 7.548], [-7.034, -2.436, 8.507], [-8.441, 0.0, 8.507], [-4.22, -2.436, 8.507], [-5.627, 0.0, 8.507], [-7.034, 2.437, 8.507], [-2.813, 0.0, 8.507], [-4.22, 2.437, 8.507], [-8.441, -4.873, 8.507], [-1.406, 2.437, 8.507], [-2.813, 4.874, 8.507], [-7.034, -0.812, 9.472], [-8.441, 1.624, 9.472], [-4.22, -0.812, 9.472], [-5.627, 1.624, 9.472], [-5.627, -3.249, 9.472], [-2.814, 1.624, 9.472], [-4.221, 4.061, 9.472], [-8.441, -3.249, 9.472], [-1.407, 4.061, 9.472], [-1.407, -0.812, 9.472], [-7.033, -0.801, 11.47], [-8.437, 1.635, 11.472], [-4.231, -0.819, 11.468], [-5.626, 1.623, 11.48], [-5.625, -3.251, 11.474], [-2.816, 1.608, 11.458], [-4.222, 4.051, 11.455], [-8.441, -3.25, 11.463], [-1.404, 4.069, 11.452], [-1.412, -0.812, 11.458], [-7.028, -0.79, 13.485], [-8.425, 1.648, 13.493], [-4.243, -0.824, 13.481], [-5.628, 1.619, 13.514], [-5.617, -3.26, 13.498], [-2.815, 1.59, 13.457], [-4.227, 4.04, 13.447], [-8.431, -3.257, 13.469], [-1.401, 4.077, 13.44], [-1.416, -0.806, 13.459], [-5.642, -1.64, 14.432], [-7.041, 0.82, 14.453], [-2.81, -1.642, 14.39], [-4.215, 0.796, 14.426], [-5.599, 3.25, 14.437], [-1.399, 0.819, 14.405], [-2.802, 3.236, 14.378], [-7.03, -4.056, 14.433], [-8.444, -1.613, 14.404], [-1.418, 5.69, 14.402], [-7.069, -2.423, 15.475], [-8.492, 0.028, 15.407], [-4.219, -2.386, 15.499], [-5.657, -0.049, 15.625], [-6.972, 2.526, 15.682], [-2.817, -0.084, 15.51], [-4.164, 2.4, 15.411], [-8.464, -4.883, 15.532], [-1.396, 2.437, 15.372], [-2.832, 4.857, 15.37], [-7.731, 8.482, 17.373], [-5.123, 9.34, 17.421], [-2.464, 9.945, 17.411], [-8.12, 5.821, 17.35], [-5.393, 6.533, 17.21], [-2.826, 7.297, 17.321], [-8.66, 3.128, 17.252], [-5.966, 3.857, 17.334], [-4.583, 11.936, 17.411], [-10.352, 7.683, 17.418], [-8.88, 9.469, 19.531], [-6.208, 10.224, 19.544], [-3.518, 10.944, 19.585], [-9.272, 6.786, 19.546], [-6.6, 7.536, 19.525], [-3.945, 8.264, 19.546], [-9.699, 4.102, 19.52], [-7.033, 4.848, 19.489], [-4.373, 5.598, 19.52], [-1.693, 6.31, 19.549], [-7.74, 8.507, 21.769], [-5.067, 9.238, 21.769], [-2.394, 9.969, 21.769], [-8.162, 5.826, 21.769], [-5.489, 6.557, 21.769], [-2.816, 7.288, 21.769], [-8.584, 3.146, 21.769], [-5.911, 3.877, 21.769], [-4.645, 11.918, 21.769], [-10.413, 7.776, 21.769], [-8.865, 9.481, 23.992], [-6.192, 10.212, 23.992], [-3.519, 10.943, 23.992], [-9.287, 6.801, 23.992], [-6.614, 7.532, 23.992], [-3.941, 8.263, 23.992], [-9.709, 4.12, 23.992], [-7.036, 4.852, 23.992], [-4.363, 5.582, 23.992], [-1.69, 6.314, 23.992]]}, "notes_on_the_results": {"known_limit": "There is no Hubbard U, and no spin unless the metal is a magnet, so the oxide's metal ions at the cut face may be poorly described. ", "warnings": ["The ceramic's top, from which the height is taken, is at its highest O, and 0.36 Å above the bare face's. Of the atoms in its outer 1 Å, 6 of 10 O have risen by 0.15 to 0.36 Å. The rest have kept their heights within 0.1 Å.", "By PET-MAD's energies of known phases, these two would react, by 0.23 eV an atom. This is their contact before any new phase has grown."]}, "run_times": ["search of a film's placings with PET-MAD (120 atoms): 86 s on 16 vCPUs (Intel Xeon).", "r²SCAN+rVV10 relaxation of a slab, 5 runs (40 to 120 atoms): 59 to 1,616 s each on 16 vCPUs (AMD EPYC, Intel Xeon)."]}